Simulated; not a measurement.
{"formula": "Ti2Te", "space_group": "Cmcm", "property": "electric field gradients and quadrupole couplings", "method": {"name": "r²SCAN", "program": "dft", "known_error": "In our tests on 74 crystals, 83 quadrupole couplings of various elements lay typically 10% from the measured ones, and within 25% four times in five, though small ones can be far off."}, "notes": ["The gradients are for atoms at rest. Vzz is the tensor's principal value of largest size. A coupling is the size of eQVzz/h, for the isotope's tabulated quadrupole moment Q (Stone, IAEA, INDC(NDS)-0833, 2021). A site's number counts its element's sites in the structure's order.", "Spin–orbit coupling is left out, which can move the gradients at and beside Te. In our tests it moved some heavy elements' by next to nothing, and Bi's in Bi₂Se₃ by over half."], "caution": "Some of these results are doubtful; see the notes after them.", "values": {"sites": {"Ti1": {"Vzz_1e21_V_per_m2": 4.21, "asymmetry": 0.52, "Vzz_axis": "along a", "isotope": "49Ti", "quadrupole_coupling_size_MHz": 25.1, "highest_NQR_line_MHz": 5.23}, "Ti2": {"Vzz_1e21_V_per_m2": 2.62, "asymmetry": 0.45, "Vzz_axis": "along b", "isotope": "49Ti", "quadrupole_coupling_size_MHz": 15.7, "highest_NQR_line_MHz": 3.29}, "Te": {"Vzz_1e21_V_per_m2": 9.14, "asymmetry": 0.48}}}, "structure": {"cell": {"a": 3.577, "b": 13.461, "c": 4.545}, "sites": [["Ti", "4c", 0, 0.0692, 0.25], ["Ti", "4c", 0, 0.7377, 0.25], ["Te", "4c", 0, 0.3987, 0.25]], "relaxed_in": "r²SCAN", "starting_structure": "a calculated one from the Open Quantum Materials Database"}, "ground_state": {"method": "r²SCAN", "program": "dft", "energy_above_hull_meV_per_atom": 145, "magnetic_order": "none"}, "notes_on_the_results": {"notes": ["At Te, a coarser mesh of k-points may change the gradient by up to a quarter, or by 0.04 × 10²¹ V/m² where it is small.", "The remaining notes are on the crystal's structure and ground state.", "Another structure of this formula, one built by analogy with a form of Hf₂Te, in space group C2/m, lies 112 meV per atom below the crystal."]}, "run_times": {"this_property": ["r²SCAN single point with electric field gradients (6 atoms, 3,456 k-points): 26 s on 16 vCPUs (Intel Xeon).", "r²SCAN single point with electric field gradients (6 atoms, 1,728 k-points): 45 s on 4 vCPUs (Intel Xeon).", "Together these used 9.9 vCPU-minutes."]}}